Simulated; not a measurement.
{"step": "Ta(CH3)2(NH3)Cl2* → Ta(CH3)2Cl2* + NH3*", "face": "ε-TaN(10-11)", "about": "Part of a network of reactions for the thermal atomic layer deposition of TaN on itself. The slab was cut from the crystal at rev-vdW-DF2's lattice (a = 5.210, c = 2.913 Å), and is 9.2 Å thick, with its lowest 58% of atoms held and N outermost. In rev-vdW-DF2 it had the lowest surface energy of 12 endings with the film's own formula, of 4 low-index faces that aren't polar, each in its smallest cell. In rev-vdW-DF2's tests of this slab with Cl, CO and an adatom, a finer k-mesh than the energies' moved an energy of adsorption by up to 0.02 eV (0.7%), a wider cell (where the site was the same) by 0.006 eV (0.3%), and more held layers by 0.03 eV (1.1%), where the percentages are of those energies' mean size. Vibrations are taken on a rigid slab, so by the reduced mass the stretch of a bond to one of its N, other than H's, can be a quarter or more too low. The film is taken to be this form of the crystal, though it may grow in another, or be amorphous.", "method": "Plane-wave PAW DFT in our DFT code. rev-vdW-DF2 made the structures and vibrations, from starts that learned potentials proposed, and r²SCAN+rVV10, optB88-vdW and RPBE are single points on those structures. optB88-vdW is close kin to rev-vdW-DF2, so their agreement shows little, and RPBE has no dispersion, so it binds large fragments too weakly. A star marks what is adsorbed. Each fragment is alone in its cell on a clean face, where a film that grows is crowded and rough. Energies are electronic, with no zero-point energy unless they say so. The slab is Ta48N48, with its lowest 56 atoms held, in a cell of 1.12 nm² by 27.5 Å, with a dipole correction. Its k-mesh is 2×2 shifted for structures and 3×3 shifted for energies, which are extrapolated from a Gaussian smearing of 0.2 eV. Each energy had a search for lower electronic states. rev-vdW-DF2's also tested for a magnet, and the other methods have spin only where it found one. Wavenumbers are with the slab held still, so by the reduced mass the stretch of a bond to one of its atoms is too low, by up to about half where that atom is much the lighter. Reactants and products are each at their lowest found, and apart, from runs that aren't among those timed here. Atoms count as bonded within 1.22 times the sum of their covalent radii plus 0.1 Å, and hollows of different stacking aren't told apart.", "search": "The learned potential PET-MAD began 18 scans and 40 guesses with the bonds half made, and refined the lowest, which it also tried at 24 other places. Another learned potential climbed from 32 copies of the lowest tops. DFT tried 4 of the lowest paths, and a lower one may exist. Moves between sites and conformers are taken to be faster than the step. One calculator jumped between all these structures, which is the likely cause of any warning on its trajectory's energy.", "known_errors": ["Against 15 barriers of small molecules on Ru, Rh, Ir and NiAl, derived from measurements (three are those of functionals that match molecular beams, one of them RPBE), the mean absolute error was 0.41 eV (46% of the mean size) in rev-vdW-DF2, 0.50 (55%) in r²SCAN+rVV10, 0.35 (39%) in optB88-vdW and 0.16 (18%) in RPBE. On average rev-vdW-DF2 put the 7 from the gas 0.56 eV (77%) too low, the 5 splittings on the surface 0.29 eV (31%) too low and the 3 recombinations 0.28 eV (22%) too high. In rev-vdW-DF2, 29 differences between them of over 0.2 eV (0.87 on average) were 58% off, and 86% had the right sign. So rev-vdW-DF2 missed our pass mark (0.2 eV and 25%, with differences under 50% off and 85% right in sign). RPBE met it. Trends between faces are barely tested. No measured case had a halogen, a precursor or a large ligand, or was on Mo or a silicide.", "In all 26 whole reactions that were checked against tabulated enthalpies (of metal halides, carbonyls and RuO₄), all four methods put the way from the gaseous precursor to the film too far uphill, by a mean 1.6 to 1.9 eV a molecule (47% to 57% of the mean size). Their spread doesn't show this error, and how it's shared among the steps is unknown.", "A random 162 steps were searched again on PET-MAD alone, about three times as hard and from another seed. In rev-vdW-DF2 its top was over 0.1 eV lower (about 14% of a typical barrier) in 24, and that much higher in 11. Only 10 of the lower ones were converged saddles that lead to the products, and those were at most 0.5 eV lower.", "As a test of the program alone, VASP made r²SCAN+rVV10 single points on the same structures for 1099 steps of smaller fragments without spin. Its barriers differed from our DFT code's by a mean 0.004 eV (0.6% of their mean size), and by at most 0.03."], "outcome": "The top is a saddle that was converged on DFT's forces, with a negative curvature along its mode. DFT relaxations from its two sides gave the structures before and after it. Those could stop at 0.05 eV/Å, so either may be a shelf and no true minimum.", "top_above_the_reactants_eV": {"rev-vdW-DF2": 0.85, "r²SCAN+rVV10": 0.93, "optB88-vdW": 0.9, "RPBE": 0.82, "range": "0.11 eV, 13% of their mean size (0.08 eV without RPBE)"}, "reaction_energy_eV": {"rev-vdW-DF2": -0.84, "r²SCAN+rVV10": -0.87, "optB88-vdW": -0.73, "RPBE": -0.6, "range": "0.27 eV, 36% of their mean size (0.14 eV without RPBE)", "signs": "agree"}, "rates": {"about": "By transition-state theory, at kT/h over the highest in free energy of the top and the two sides, with no tunnelling, diffusion or count of equivalent paths. Where two fragments meet, a constant is per site, and is to be multiplied by both coverages. The adsorbate's atoms vibrate harmonically on a rigid slab, with imaginary modes and those under 50 cm⁻¹ raised to that, which understates the entropy of what is loosely bound.", "°C": [200, 300, 400], "forward": {"rev-vdW-DF2_zero_point_change_to_the_top_eV": -0.07, "rev-vdW-DF2_prefactor_over_the_top_at_300_°C_per_s": "2.7e+13", "log10_rate_constant_per_s": {"rev-vdW-DF2": [5.0, 6.5, 7.6], "r²SCAN+rVV10": [4.2, 5.8, 7.0], "optB88-vdW": [4.5, 6.1, 7.3], "RPBE": [5.4, 6.9, 7.9], "range": [1.2, 1.1, 0.9], "range_without_RPBE": [0.8, 0.7, 0.6]}}, "backward": {"rev-vdW-DF2_zero_point_change_to_the_top_eV": -0.06, "rev-vdW-DF2_prefactor_over_the_top_at_300_°C_per_s": "5.3e+13", "log10_rate_constant_per_s": {"rev-vdW-DF2": [-3.8, -0.6, 1.5], "r²SCAN+rVV10": [-4.9, -1.6, 0.7], "optB88-vdW": [-3.1, -0.1, 2.0], "RPBE": [-0.8, 1.8, 3.6], "range": [4.1, 3.4, 2.9], "range_without_RPBE": [1.8, 1.5, 1.3]}}}, "in_rev-vdW-DF2": {"apart": {"Ta(CH3)2(NH3)Cl2*": "Ta to 1 N and 2 Ta; Cl to 2 Ta; Cl to 1 Ta", "Ta(CH3)2Cl2*": "Ta to 2 N and 3 Ta; C to 1 Ta; H to 1 Ta; Cl to 1 Ta; Cl to 2 Ta", "NH3*": "N to 1 Ta"}, "along_the_path": {"before": {"eV_against_the_top_on_the_structures_mesh": -0.75, "parting_Ta1–N12_Å": 2.27, "bonded": "Ta to 1 N and 4 Ta; C to 1 Ta (×2); H to 1 Ta; Cl to 1 Ta"}, "top": {"eV_against_the_top_on_the_structures_mesh": 0.0, "parting_Ta1–N12_Å": 3.23, "bonded": "Ta to 1 N and 4 Ta; C to 1 Ta (×2); H to 1 Ta; Cl to 1 Ta"}, "after": {"eV_against_the_top_on_the_structures_mesh": -0.94, "parting_Ta1–N12_Å": 4.25, "bonded": "Ta to 1 N and 4 Ta; C to 1 Ta (×2); H to 1 Ta; Cl to 1 Ta; N to 1 Ta"}}, "at_the_top": {"bonds_to_the_slab_Å": {"Ta1–N(s)": [2.1], "Ta1–Ta(s)": [2.9, 2.94, 3.23, 3.55], "C2–Ta(s)": [2.48], "C6–Ta(s)": [2.37], "H7–Ta(s)": [2.07], "Cl10–Ta(s)": [2.46]}, "own_bonds_Å": {"Ta1–C2": 2.32, "Ta1–C6": 2.3, "C6–H7": 1.15, "Ta1–Cl10": 2.63, "Ta1–Cl11": 2.4}, "bader_charge_e": -0.49, "bader_charges_e": {"Ta1": 1.7, "C2": -0.55, "C6": -0.52, "Cl10": -0.63, "Cl11": -0.61, "N12": -1.04}, "work_function_eV": {"clean": 4.28, "with_it": 4.43}, "d_band_centre_of_the_bonded_atoms_when_clean_eV": 0.9, "largest_move_of_a_slab_atom_Å": 0.24, "wavenumbers_cm-1": "158i 140i 41 70 76 79 93 129 140 149 175 191 205 254 269 286 309 329 353 360 366 405 417 518 634 708 790 1071 1191 1272 1313 1363 1394 1461 1579 1599 2416 2853 2942 2971 3061 3067 3307 3425 3459", "structure_Å": "Ta1 0.00 0.00 1.43; C2 -2.29 0.16 1.78; H3 -1.86 -0.06 2.78; H4 -2.81 1.11 1.91; H5 -3.02 -0.65 1.61; C6 -0.65 -2.17 1.82; H7 -0.75 -3.16 1.24; H8 -1.58 -2.18 2.40; H9 0.19 -2.44 2.48; Cl10 -0.54 2.53 1.95; Cl11 0.69 -0.10 3.73; N12 2.62 1.74 2.19; H13 2.81 1.10 2.97; H14 3.51 2.17 1.92; H15 2.03 2.49 2.57; Ta(s) 0.94 0.47 -1.27; Ta(s) -2.40 0.37 -0.69; Ta(s) -0.34 -2.16 -0.53; Ta(s) -0.27 2.99 -0.46; N(s) 1.32 -1.04 0.18"}}, "doubts": ["Some of these results are doubtful; see the notes after them."], "notes_on_the_results": {"doubts": ["The top has a second imaginary mode, of 140i cm⁻¹, so a lower structure may lie near."]}, "run_times": ["a search for a fragment's poses with the learned potential PET-MAD (111 atoms): 1,112 s on 16 vCPUs (AMD EPYC).", "a search for a step's saddles with the learned potential PET-MAD (111 atoms): 1,935 s on 16 vCPUs (Intel Xeon).", "rev-vdW-DF2 search for a saddle and its ends in our DFT code, with the learned potential PET-MAD choosing the steps, 2 runs (111 atoms): 1,542 to 1,631 s each on 16 vCPUs (AMD EPYC).", "rev-vdW-DF2 relaxation of a slab in our DFT code (96 atoms): 72 s on 16 vCPUs (AMD EPYC).", "rev-vdW-DF2 single point on a slab in our DFT code, with a search for lower electronic states, 3 runs (96 to 111 atoms): 88 to 1,096 s each on 16 vCPUs (AMD EPYC, Intel Xeon).", "r²SCAN+rVV10 single point on a slab in our DFT code, with a search for lower electronic states, 2 runs (96 to 111 atoms): 280 to 415 s each on 16 vCPUs (AMD EPYC).", "optB88-vdW single point on a slab in our DFT code, with a search for lower electronic states, 2 runs (96 to 111 atoms): 127 to 176 s each on 16 vCPUs (AMD EPYC, Intel Xeon).", "RPBE single point on a slab in our DFT code, with a search for lower electronic states, 2 runs (96 to 111 atoms): 103 to 223 s each on 16 vCPUs (AMD EPYC, Intel Xeon).", "searches for saddles and their ends with a learned potential, and not DFT (111 atoms): 34 s on one shared H100.", "rev-vdW-DF2 force constants of an adsorbate by finite differences in our DFT code, 3 runs (111 atoms): 1,114 to 2,482 s each on 16 vCPUs (AMD EPYC, Intel Xeon)."]}